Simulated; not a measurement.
{"film": "amorphous Ga–Zn oxide (Ga:Zn = 1:2)", "defect": "an oxygen vacancy", "method": "Plane-wave PAW DFT in VASP 6.6.1, with the potentials In_d, Ga_d_GW, Zn, O and H, at 450 eV, in a periodic amorphous cell of about 72 metal atoms, made self-consistent at the one k-point (¼, ¼, ¼). Each run begins with a rough one in PBEsol, which in a charged cell gives a BRMIX warning, as it starts from neutral atoms. Every run is a single point at a structure that r²SCAN relaxed in our DFT code, in a cell that a learned potential had quenched. A defect's structure is a minimum from a search about one site. It needn't be the lowest there, nor its charge the stable one. The cell has one defect for about 100 O, and a uniform background cancels any charge. Its O are matched to the perfect film's by the least movement, which also names any vacant site, and a distance from the defect is from the nearest of that site and its H. The O K edge is the absorption of X-rays by one O's 1s electron, in the dipole approximation, as the mean of three polarisations. The cell is made self-consistent, without spin, with a whole 1s electron or half of one taken from that O and from the cell, in the meta-GGA r²SCAN or LAK. With that density held, the empty levels are found at four special k-points. A line's energy is its level, plus the cost in total energy of the whole hole in the same functional, plus one constant for each method, which puts crystalline ZnO's highest peak at 537.6 eV, the median of seven published spectra, which span 1.1 eV. Lines are Gaussians, 1 eV wide at half height, and there are no vibrations or excitations of a second electron. Everything is for 528 to 548 eV. The edge is where the cross-section first reaches 0.25 Mb, the mean energy is weighted by it, and a peak is a maximum that stands out by 3% of the highest. An initial-state shift is the depth of r²SCAN's 1s level with no hole, less the mean in the perfect cell. For that, the levels of the half of the atoms that lie furthest from the defect are aligned with the perfect cell's. The O is the hydroxyl's, or at a vacancy the one within 4 Å whose level the vacancy changes most, up or down. It's compared with the O at the same site of the perfect film. A film's spectrum would be the mean over all its O. The initial-state shifts aren't corrected for the charged defect's periodic images or background. In, Ga and Zn count as bonded to O within 2.65, 2.35 and 2.5 Å, and to H within 2.45, 2.2 and 2.25, and H to O within 1.3.", "film's_making": "The film is modelled by 7 cubic, periodic and stoichiometric cells of 156 atoms, with no surface and no hydrogen of their own. A learned potential cooled each from a melt, at 30 K/ps from 1,900 to 700 K, at no pressure. Most compositions were cooled more slowly, but those like this one then tend to crystallise. 1 more of this film's cells was dropped for beginning to crystallise. r²SCAN relaxed the cells to zero pressure, though a cube keeps a shear stress of about 1 GPa, and aged them: it put a vacancy (neutral, and +2) or a proton at each O, or a hydride beside each metal atom, relaxed, undid that and relaxed again, and kept any form that was over 0.04 eV lower with no O–O or metal–metal bond. A wider search can still find lower ones. A sputtered or ALD film isn't made so, and its structure may differ.", "known_errors": "At three sites in r²SCAN with a whole hole, a 3×3×3 mesh in place of the four k-points changed the cross-section by 1% on average, and moved the edge and peaks by at most 0.1 eV, though a faint peak can come or go. No larger cell was tried, and no second code has repeated a spectrum.", "lab_check": "Six measured peaks of crystalline β-Ga₂O₃, In₂O₃ and Mg(OH)₂ were compared with our nearest ones. On the scale that we had fixed beforehand, from the highest peaks of ZnO and MgO, r²SCAN's with a whole hole were 1.0 eV off on average, or 30% of the peaks' spacing, which misses our bar of 15%. That matched different peaks of MgO, so after seeing the spectra we set the scale here on ZnO alone. On it the miss is 0.5 eV (15%) with a whole hole in either functional, which is no fresh test. Half a hole does as well on the oxides, but gives no separate first peak in the hydroxide. The heights weren't checked, and we found no measured spectrum of a film like these or of a defect.", "series": "O K edges: oxygen vacancies in amorphous Ga–Zn oxide (Ga:Zn = 1:2)", "cell": {"name": "cell 4, site 104", "atoms_with_no_defect": "Ga24 Zn48 O84", "side_Å": 12.56, "film's_density_g/cm³": 5.14}, "charge": "+2", "metals_about_the_vacant_site_in_the_perfect_film": "Zn4", "atoms_within_4_Å_of_the_defect_or_described_below,_by_their_numbers_in_this_cell,_xyz_in_Å": "the vacant site: 0.00 0.00 0.00; O 122: 1.77 0.60 -0.12; Zn 62: 1.04 0.03 1.62; Zn 41: 1.27 -0.48 -1.63; Zn 40: -2.10 0.36 1.13; O 118: -0.46 0.97 2.24; O 89: 0.92 1.09 -2.60; O 93: -2.20 1.99 0.32; Zn 49: 1.26 2.46 -1.15; O 124: -2.52 -1.43 1.47; Zn 37: -0.87 2.82 1.53; O 78: 1.43 -2.28 -1.97; O 101: 1.59 -1.55 2.55; O 108: 0.42 -3.41 0.58; O 145: -1.72 -2.90 -1.10; Ga 18: 3.24 1.44 0.72; Zn 34: -1.56 -3.14 0.93; O 99: 0.34 3.64 0.10; O 87: 2.71 0.94 2.40; Ga 12: -0.03 -3.40 -1.62; Ga 0: 1.95 -3.08 1.59", "O": "atom 93", "is": "the most changed O within 4 Å", "neighbours_(and_how_many_O_each_metal_has)": "Zn at 1.83 Å (3 O), Zn at 1.90 Å (4 O), Zn at 1.98 Å (4 O)", "from_the_defect_Å": 2.98, "in_the_perfect_film": "Zn at 1.89 Å (3 O), Zn at 1.98 Å (4 O), Zn at 2.08 Å (4 O), Zn at 2.12 Å (4 O)", "moved_from_there_Å": 0.28, "initial-state_shift_in_r²SCAN_eV": -0.63, "of_which_the_change_from_the_perfect_film_eV": -0.88, "absorption_in_the_perfect_film": {"cross-section_in_Mb_at_every_0.5_eV_from_528_eV": {"r²SCAN, whole hole": "0.00 0.00 0.00 0.00 0.00 0.01 0.04 0.14 0.39 0.70 0.94 1.01 1.00 0.92 0.80 0.74 0.74 0.74 0.77 0.69 0.52 0.45 0.44 0.45 0.48 0.52 0.55 0.54 0.55 0.53 0.46 0.44 0.47 0.48 0.46 0.44 0.46 0.44 0.41 0.38 0.37", "r²SCAN, half a hole": "0.00 0.00 0.00 0.00 0.00 0.02 0.07 0.20 0.42 0.65 0.80 0.92 1.07 1.09 0.98 0.89 0.83 0.90 0.94 0.79 0.66 0.60 0.59 0.60 0.64 0.65 0.63 0.64 0.65 0.59 0.53 0.54 0.55 0.56 0.55 0.56 0.57 0.53 0.48 0.45 0.45", "LAK, whole hole": "0.00 0.00 0.00 0.00 0.00 0.02 0.08 0.23 0.54 0.84 0.96 0.90 0.86 0.81 0.75 0.73 0.71 0.69 0.71 0.64 0.51 0.46 0.44 0.45 0.48 0.52 0.53 0.52 0.51 0.47 0.41 0.41 0.44 0.46 0.47 0.46 0.47 0.44 0.41 0.38 0.37"}, "peaks_in_eV_(and_Mb)": {"r²SCAN, whole hole": "533.5 (1.01), 537.0 (0.77), 542.1 (0.55), 544.4 (0.48)", "r²SCAN, half a hole": "534.2 (1.11), 536.8 (0.95), 541.8 (0.66), 545.8 (0.57)", "LAK, whole hole": "533.0 (0.96), 540.9 (0.53), 545.0 (0.47)"}, "edge_eV": {"r²SCAN, whole hole": 531.77, "r²SCAN, half a hole": 531.62, "LAK, whole hole": 531.54}, "mean_energy_eV": {"r²SCAN, whole hole": 538.71, "r²SCAN, half a hole": 538.93, "LAK, whole hole": 538.63}}, "absorption_with_the_defect": {"cross-section_in_Mb_at_every_0.5_eV_from_528_eV": {"r²SCAN, whole hole": "0.00 0.00 0.00 0.00 0.02 0.09 0.20 0.35 0.50 0.56 0.61 0.77 0.95 0.93 0.79 0.75 0.78 0.76 0.63 0.52 0.46 0.42 0.42 0.48 0.52 0.54 0.54 0.57 0.61 0.56 0.45 0.41 0.39 0.40 0.42 0.44 0.45 0.45 0.41 0.39 0.38", "r²SCAN, half a hole": "0.00 0.00 0.00 0.01 0.05 0.12 0.23 0.37 0.46 0.50 0.59 0.79 0.96 0.98 0.91 0.88 0.91 0.89 0.81 0.71 0.57 0.51 0.53 0.58 0.62 0.62 0.62 0.71 0.75 0.65 0.55 0.48 0.46 0.45 0.48 0.53 0.56 0.53 0.49 0.46 0.43", "LAK, whole hole": "0.00 0.00 0.00 0.01 0.05 0.14 0.26 0.42 0.55 0.57 0.64 0.79 0.88 0.82 0.73 0.71 0.73 0.71 0.59 0.50 0.46 0.41 0.42 0.48 0.51 0.52 0.50 0.54 0.58 0.51 0.41 0.38 0.37 0.39 0.43 0.46 0.45 0.42 0.39 0.38 0.37"}, "peaks_in_eV_(and_Mb)": {"r²SCAN, whole hole": "534.2 (0.97), 536.1 (0.79), 542.0 (0.61), 546.1 (0.45)", "r²SCAN, half a hole": "534.2 (0.99), 536.1 (0.91), 541.9 (0.76), 546.0 (0.56)", "LAK, whole hole": "534.0 (0.88), 536.1 (0.74), 542.0 (0.58), 545.6 (0.46)"}, "edge_eV": {"r²SCAN, whole hole": 531.18, "r²SCAN, half a hole": 531.09, "LAK, whole hole": 530.96}, "mean_energy_eV": {"r²SCAN, whole hole": 538.69, "r²SCAN, half a hole": 538.9, "LAK, whole hole": 538.57}}, "change_from_the_perfect_film_eV": {"edge": {"r²SCAN, whole hole": -0.58, "r²SCAN, half a hole": -0.53, "LAK, whole hole": -0.58}, "mean energy": {"r²SCAN, whole hole": -0.02, "r²SCAN, half a hole": -0.04, "LAK, whole hole": -0.06}}, "run_times": ["r²SCAN ground state, with core levels and field gradients, in VASP, 2 runs (155 to 156 atoms): 521 to 664 s each on 16 vCPUs (AMD EPYC, Intel Xeon).", "r²SCAN single point with a core hole, and its absorption at that density, in VASP, 2 runs (155 to 156 atoms): 1,943 to 2,114 s each on 16 vCPUs (AMD EPYC).", "r²SCAN single point with half a core hole, and its absorption at that density, in VASP, 2 runs (155 to 156 atoms): 1,600 to 2,720 s each on 16 vCPUs (AMD EPYC).", "LAK single point with a core hole, and its absorption at that density, in VASP, 2 runs (155 to 156 atoms): 1,135 to 2,207 s each on 16 vCPUs (Intel Xeon).", "LAK ground state, with core levels and field gradients, in VASP, 2 runs (155 to 156 atoms): 581 to 680 s each on 16 vCPUs (AMD EPYC)."]}